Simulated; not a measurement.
{"formula": "Zr2V4Fe3C3", "space_group": "C2/c", "property": "relaxed structure and formation energy", "method": {"name": "r²SCAN", "program": "dft", "known_error": "On magnetic metals in our tests, it missed measured formation enthalpies by 0.08 eV per atom and volumes by 2% on average. Its competing phases and elements may have used any of our builds. Put on one zero, their energies agreed within 0.13 meV per atom in nine of ten, but about one magnetic run in fifty ended in another state."}, "notes": ["A learned potential took the relaxation's first steps, and DFT finished it. No distortion of lower symmetry was looked for, except any that an order of spins or orbitals brings, so the crystal may be unstable against one.", "The hull is built from a list of measured and predicted phases of these elements, in the same method. Most of those were relaxed by a learned potential and then loosely by DFT, which in a few left the potential's cell as it was.", "In our tests the cohesive energies of 22 transition metals missed by 0.4 eV per atom on average, and a compound carries its elements' errors in proportion.", "The states at the Fermi level are averaged over about 0.1 eV.", "A label such as V1 counts that element's sites, in the structure's order.", "Our list of phases has no other structure of this formula, so none was compared.", "r²SCAN puts the magnetic metals Cr, Fe and Co too low in energy beside many of their compounds, so one that has been made can seem unstable, most of all where that element is among its competing phases. In our tests, the formation energies of CoSb, Co₂P, Zr₂Co, HfCo₂, FeGe, FeSi and Cr₃Si lay about 0.1 to 0.2 eV per atom above measured ones, but those of Pt's alloys with Cr or Fe (CrPt₃, FePt, FePt₃ and Fe₃Pt) lay about as far below.", "r²SCAN can give a metal moments that are too large, or that the real one lacks, and can choose the wrong order."], "caution": "Some of these results are doubtful; see the notes after them.", "values": {"formation_energy_eV_per_atom": -0.485, "energy_above_hull_meV_per_atom": 48, "cohesive_energy_eV_per_atom": 6.06, "band_gap_eV": 0.0, "states_at_fermi_level_per_eV_per_atom": 0.59, "unenhanced_sommerfeld_coefficient_mJ_per_K2_per_mol_of_atoms": 1.38, "density_g_per_cm3": 6.6, "volume_Å3_per_atom": 12.36, "magnetic_order": "antiferromagnetic", "kind_of_order_is_decided_in_this_method": false, "net_moment_μB_per_formula_unit": 0.0, "dimensions_of_bonding": 3, "is_polar": false, "nearest_neighbours_Å": {"V–C": 1.99, "Zr–C": 2.32, "Fe–Fe": 2.58}, "neighbours": {"Zr": "3 C (1 at 2.32 and 2 at 2.33 Å), 8 V at 2.97 to 3.09 Å, 6 Fe at 3.04 to 3.13 Å and 2 Zr at 3.37 and 3.51 Å", "V1 and V2": "3 C at 1.99 to 2.02 Å, 3 Fe at 2.62 to 2.65 Å, 5 V at 2.73 to 3.01 Å and 4 Zr at 2.97 to 3.09 Å", "Fe1 and Fe2": "4 Fe at 2.58 Å, 4 V at 2.62 to 2.65 Å and 4 Zr at 3.04 to 3.13 Å", "C1 and C2": "4 V at 1.99 to 2.02 Å and 2 Zr at 2.32 to 2.33 Å [CV₄Zr₂ octahedron, angles 86 to 98°]"}, "lowest_mixture_of_other_formulas": [{"formula": "VFe2", "space_group": "I4/mmm", "share_of_atoms": 0.375, "formation_energy_eV_per_atom": -0.127, "structure_is_by_analogy": true}, {"formula": "V2C", "space_group": "Pnma", "share_of_atoms": 0.312, "formation_energy_eV_per_atom": -0.572, "structure_is_by_analogy": true}, {"formula": "Zr10C9", "space_group": "C2/c", "share_of_atoms": 0.198, "formation_energy_eV_per_atom": -0.987, "structure_is_from": "the Materials Project"}, {"formula": "Zr6C5", "space_group": "C2/m", "share_of_atoms": 0.115, "formation_energy_eV_per_atom": -0.975, "structure_is_from": "Alexandria"}], "energy_above_that_mixture_meV_per_atom": 48}, "structure": {"cell": {"a": 8.932, "b": 5.153, "c": 13.237, "beta": 103.18}, "sites": [["Zr", "8f", 0.0418, 0.0819, 0.8807], ["V", "8f", 0.1101, 0.4093, 0.0816], ["V", "8f", 0.2266, 0.4193, 0.4185], ["Fe", "4e", 0, 0.4214, 0.25], ["Fe", "8f", 0.2527, 0.3371, 0.7498], ["C", "4c", 0.25, 0.25, 0], ["C", "8f", 0.0858, 0.257, 0.5]], "relaxed_in": "r²SCAN", "before_relaxation": {"source": "a calculated one from the Open Quantum Materials Database", "space_group": "C2/c", "cell": {"a": 8.921, "b": 5.15, "c": 12.746, "beta": 103.69}, "sites": [["Zr", "8f", 0.0407, 0.0829, 0.8773], ["V", "8f", 0.1123, 0.4102, 0.0874], ["V", "8f", 0.2239, 0.4186, 0.4125], ["Fe", "4e", 0, 0.4161, 0.25], ["Fe", "8f", 0.2495, 0.3348, 0.75], ["C", "4c", 0.25, 0.25, 0], ["C", "8f", 0.0858, 0.2574, 0.5]]}}, "notes_on_the_results": {"notes": ["Through its 3 C, Zr shares edges with 1 Zr and 2 V, and corners with 1 Zr (Zr–C–Zr 180°) and 8 V. Through its 3 C, each V shares edges with 1 Zr and 2 V, and corners with 4 Zr and 5 V (V–C–V 93 to 180°). That count leaves out Fe.", "The formation energy is relative to ω-Zr (lower in r²SCAN than its usual form), bcc V, ferromagnetic bcc Fe and graphite.", "The V₂C in the mixture lies 9 meV per atom below a measured form, which is in space group Pbcn (COD 1533881).", "The magnetic order is undecided, since the lowest states are too close to rank with confidence."]}, "run_times": {"relaxation_and_ground_state": ["The learned potential PET-OMat, first guess at the structure, which DFT may not use (24 atoms): 9 s on 4 vCPUs (AMD EPYC).", "r²SCAN single point (24 atoms, 36 k-points, spin-polarised): 88 s on 4 vCPUs (Intel Xeon).", "r²SCAN single point, 26 runs: from 23 s (24 atoms, 192 k-points, light settings) to 3.5 min (24 atoms, 192 k-points, spin-polarised, light settings) on 16 vCPUs, summing to 39 min.", "r²SCAN relaxation, 3 runs (24 atoms, spin-polarised): from 73 s (144 k-points, 6 steps) to 3.0 min (147 k-points, 6 steps) on 16 vCPUs (Intel Xeon), summing to 6.0 min.", "r²SCAN single point with band energies (24 atoms, 300 k-points, bands at 234 k-points, spin-polarised): 3.0 min on 16 vCPUs (Intel Xeon).", "Together these used 13 vCPU-hours."]}}